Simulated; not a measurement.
{"formula": "LaMg2PtSn", "space_group": "I4mm", "property": "relaxed structure and formation energy", "method": {"name": "r²SCAN", "program": "our DFT code", "known_error": "On alloys and other crystals with few anions or none in our tests, it missed measured formation enthalpies by 0.05 eV per atom and volumes by 1.5% on average. Its competing phases and elements may have used any of our builds. Put on one zero, their energies agreed within 0.13 meV per atom in nine of ten, but about one magnetic run in fifty ended in another state."}, "notes": ["A learned potential took the relaxation's first steps, and DFT finished it. No distortion of lower symmetry was looked for, except any that an order of spins or orbitals brings, so the crystal may be unstable against one.", "The values with spin–orbit coupling rest on a further run, with no atom moved. All the others leave it out. In our tests on six compounds, our DFT code and VASP differed by 0.01 eV per atom on average in the coupling's effect on the formation energy.", "The hull is built from a list of measured and predicted phases of these elements, in the same method. Most of those were relaxed by a learned potential and then loosely by DFT, which in a few left the potential's cell as it was.", "In our tests the cohesive energies of 22 transition metals missed by 0.4 eV per atom on average, and a compound carries its elements' errors in proportion.", "The states at the Fermi level are averaged over about 0.1 eV.", "The formation energy is relative to double hcp La, hcp Mg, fcc Pt and grey Sn.", "Our list of phases has no other structure of this formula, so none was compared.", "r²SCAN puts grey tin, the reference for Sn, about 0.1 eV per atom too far below white tin, the metal (against the real difference in Mehl et al., arXiv:2010.07168). So a metal's formation energy can be about 0.1 eV too high for each Sn atom, as our fit to measured intermetallics also finds, with a wide scatter. That changes its energy above the hull only where elemental Sn is a competing phase."], "values": {"formation_energy_eV_per_atom": -0.778, "energy_above_hull_meV_per_atom": 36, "cohesive_energy_eV_per_atom": 4.04, "band_gap_eV": 0.0, "states_at_fermi_level_per_eV_per_atom": 0.42, "unenhanced_sommerfeld_coefficient_mJ_per_K2_per_mol_of_atoms": 0.98, "density_g_per_cm3": 6.96, "volume_Å3_per_atom": 23.91, "magnetic_order": "none", "formation_energy_with_spin_orbit_eV_per_atom": -0.767, "band_gap_with_spin_orbit_eV": 0.0, "states_at_fermi_level_with_spin_orbit_per_eV_per_atom": 0.45, "dimensions_of_bonding": 3, "is_polar": true, "nearest_neighbours_Å": {"Pt–Sn": 2.68, "Mg–Pt": 2.69, "La–Sn": 3.37}, "neighbours": {"La": "4 Sn at 3.37 Å, 4 Pt at 3.42 Å and 8 Mg (4 at 3.67 and 4 at 3.89 Å)", "Mg": "2 Pt at 2.69 Å, 2 Sn at 2.93 Å, 4 Mg at 3.12 Å and 4 La (2 at 3.67 and 2 at 3.89 Å)", "Pt": "1 Sn at 2.68 Å, 4 Mg at 2.69 Å and 4 La at 3.42 Å", "Sn": "1 Pt at 2.68 Å, 4 Mg at 2.93 Å and 4 La at 3.37 Å"}, "lowest_mixture_of_other_formulas": [{"formula": "LaMg5Pt3", "space_group": "Pnma", "share_of_atoms": 0.48, "formation_energy_eV_per_atom": -0.831, "structure_is_by_analogy": true}, {"formula": "La4Mg5Sn6", "space_group": "Cmc2_1", "share_of_atoms": 0.4, "formation_energy_eV_per_atom": -0.69, "structure_is_from": "Alexandria"}, {"formula": "LaPtSn", "space_group": "P-62m", "share_of_atoms": 0.12, "formation_energy_eV_per_atom": -1.159, "structure_is_from": "the Materials Project"}], "energy_above_that_mixture_meV_per_atom": 36}, "structure": {"cell": {"a": 4.412, "c": 12.284}, "sites": [["La", "2a", 0, 0, 0], ["Mg", "4b", 0, 0.5, 0.2388], ["Pt", "2a", 0, 0, 0.6139], ["Sn", "2a", 0, 0, 0.3955]], "relaxed_in": "r²SCAN", "before_relaxation": {"source": "a calculated one from the Open Quantum Materials Database", "space_group": "I4mm", "cell": {"a": 4.419, "c": 12.248}, "sites": [["La", "2a", 0, 0, 0], ["Mg", "4b", 0, 0.5, 0.2389], ["Pt", "2a", 0, 0, 0.614], ["Sn", "2a", 0, 0, 0.3955]]}}, "notes_on_the_results": {"notes": ["No lower state came from starting with parallel or opposed spins."]}, "run_times": {"relaxation_and_ground_state": ["The learned potential PET-MAD, first guess at the structure, which DFT may not use (5 atoms): 11 s on 4 vCPUs (AMD EPYC).", "Our DFT code, r²SCAN single point, 9 runs: from 8 s (5 atoms, 256 k-points, light settings) to 22 s (10 atoms, 128 k-points, spin-polarised, light settings) on 4 vCPUs (AMD EPYC), summing to 1.9 min.", "Our DFT code, r²SCAN single point (10 atoms, 144 k-points, spin-polarised, light settings): 14 s on 16 vCPUs (AMD EPYC).", "Our DFT code, r²SCAN relaxation (5 atoms, 288 k-points, 6 steps): 18 s on 4 vCPUs (AMD EPYC).", "Our DFT code, r²SCAN single point with band energies (5 atoms, 400 k-points, bands at 172 k-points): 20 s on 4 vCPUs (AMD EPYC).", "Our DFT code, r²SCAN single point with density of states (5 atoms, 147 k-points, 1,176-point k-mesh for the density of states): 16 s on 4 vCPUs (AMD EPYC).", "Our DFT code, r²SCAN+SOC single point with density of states (5 atoms, 147 k-points, 1,176-point k-mesh for the density of states): 12 s on 16 vCPUs (AMD EPYC).", "Together these used 19 vCPU-minutes."]}}